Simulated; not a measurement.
{"formula": "NdDyS3", "space_group": "Pnma", "property": "relaxed structure and formation energy", "method": {"name": "r²SCAN", "program": "our DFT code", "known_error": "On compounds of trivalent lanthanides with 4f in the core in our tests, it missed measured volumes by 1.5% and five formation enthalpies by 0.1 eV per atom on average. Its competing phases and elements may have used any of our builds. Put on one zero, their energies agreed within 0.13 meV per atom in nine of ten, but about one magnetic run in fifty ended in another state."}, "notes": ["A learned potential took the relaxation's first steps, and DFT finished it. No distortion of lower symmetry was looked for, except any that an order of spins or orbitals brings, so the crystal may be unstable against one.", "The hull is built from a list of measured and predicted phases of these elements, in the same method. Most of those were relaxed by a learned potential and then loosely by DFT, which in a few left the potential's cell as it was.", "A label such as S1 counts that element's sites, in the structure's order.", "The formation energy is relative to double hcp Nd, hcp Dy (taken without spin, though weak 5d moments would lower that metal by about 20 meV per atom in r²SCAN with 4f frozen) and orthorhombic S₈.", "Nd and Dy are calculated as trivalent, with their 4f electrons held in the core, so those moments and levels are left out. Their PAW files are pslibrary's, regenerated with an added f projector that was set by agreement with VASP.", "Holding 4f in the core leaves false steps in formation energy from one lanthanide to the next. The energy above the hull mostly cancels these steps. A frozen 4f shell overstates the lanthanides' contraction. In our r²SCAN tests against measured cells, insulators' volumes were typically 2% too large with Pr or Nd and 1 to 2% too small with Dy to Tm, against 0.5% too large with Y, La or Lu."], "values": {"formation_energy_eV_per_atom": -2.41, "energy_above_hull_meV_per_atom": 0, "band_gap_eV": 1.05, "gap_is_direct": true, "least_direct_gap_eV": 1.05, "density_g_per_cm3": 5.9, "volume_Å3_per_atom": 22.69, "magnetic_order_without_4f_moments": "none", "dimensions_of_bonding": 3, "is_polar": false, "nearest_neighbours_Å": {"Dy–S": 2.74, "Nd–S": 2.82}, "neighbours": {"Nd": "8 S at 2.82 to 3.14 Å", "Dy": "7 S at 2.74 to 2.93 Å", "S1": "3 Dy (2 at 2.74 and 1 at 2.90 Å) and 2 Nd at 3.10 and 3.14 Å", "S2": "1 Dy at 2.79 Å and 4 Nd (2 at 2.82 and 2 at 2.95 Å)", "S3": "3 Dy (2 at 2.78 and 1 at 2.93 Å) and 2 Nd at 2.93 Å"}, "shortest_distances_of_other_pairs_Å": {"Nd–Dy": 3.87, "Nd–Nd": 3.99, "Dy–Dy": 3.99}, "lowest_mixture_of_other_formulas": [{"formula": "NdDy3S6", "space_group": "P2_1/m", "share_of_atoms": 0.667, "formation_energy_eV_per_atom": -2.42, "structure_is_by_analogy": true}, {"formula": "Nd2S3", "space_group": "Pnma", "share_of_atoms": 0.333, "formation_energy_eV_per_atom": -2.39, "structure_is_from": "the Materials Project"}], "energy_above_that_mixture_meV_per_atom": -1}, "structure": {"cell": {"a": 7.4, "b": 3.987, "c": 15.384}, "sites": [["Nd", "4c", 0.1432, 0.25, 0.2012], ["Dy", "4c", 0.2688, 0.25, 0.9567], ["S", "4c", 0.0118, 0.25, 0.395], ["S", "4c", 0.1496, 0.25, 0.7845], ["S", "4c", 0.3744, 0.25, 0.5622]], "relaxed_in": "r²SCAN", "before_relaxation": {"source": "a calculated one from the Alexandria database", "space_group": "Pnma", "cell": {"a": 7.406, "b": 3.994, "c": 15.409}, "sites": [["Nd", "4c", 0.1436, 0.25, 0.2014], ["Dy", "4c", 0.2687, 0.25, 0.9566], ["S", "4c", 0.0115, 0.25, 0.3947], ["S", "4c", 0.1488, 0.25, 0.7843], ["S", "4c", 0.375, 0.25, 0.5626]]}}, "notes_on_the_results": {"notes": ["Through its 8 S, Nd shares faces with 4 Nd and 1 Dy, edges with 4 Dy, and corners with 4 Nd and 5 Dy. Through its 7 S, Dy shares a face with 1 Nd, edges with 4 Nd and 6 Dy, and corners with 5 Nd.", "Another structure of this formula, one built by analogy with a form of NdTmS₃, in space group P2_1/m, lies 3 meV per atom above the crystal, which counts as a tie, and its volume is about 2% larger.", "The relaxed crystal is itself among the listed phases, one built by analogy with a form of CeDyS₃.", "No moments survive from a start with parallel spins.", "The band gap is direct, at Γ.", "At its size, the gap in r²SCAN is typically 20 to 40% too narrow, by our tests, and can be under half the real one."]}, "run_times": {"relaxation_and_ground_state": ["The learned potential PET-OMat, first guess at the structure, which DFT may not use (20 atoms): 8 s on 4 vCPUs (AMD EPYC).", "Our DFT code, r²SCAN single point, 2 runs (20 atoms): 42 s (24 k-points, spin-polarised) and 43 s (100 k-points) on 4 vCPUs (Intel Xeon).", "Our DFT code, r²SCAN relaxation (20 atoms, 40 k-points, 7 steps): 25 s on 16 vCPUs (Intel Xeon).", "Our DFT code, r²SCAN single point with band energies (20 atoms, 24 k-points, bands at 44 k-points): 17 s on 16 vCPUs (Intel Xeon).", "Our DFT code, r²SCAN single point with band energies, 2 runs (20 atoms, 24 k-points): 21 s (bands at 7 k-points) and 32 s (bands at 15 k-points) on 4 vCPUs (Intel Xeon).", "Together these used 21 vCPU-minutes."]}}